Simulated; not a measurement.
{"formula": "NbRhP", "space_group": "Pnma", "property": "electric field gradients and quadrupole couplings", "method": {"name": "r²SCAN", "program": "dft", "known_error": "In our tests on 74 crystals, 83 quadrupole couplings of various elements lay typically 10% from the measured ones, and within 25% four times in five, though small ones can be far off."}, "notes": ["The gradients are for atoms at rest. Vzz is the tensor's principal value of largest size. A coupling is the size of eQVzz/h, for the isotope's tabulated quadrupole moment Q (Stone, IAEA, INDC(NDS)-0833, 2021)."], "caution": "Some of these results are doubtful; see the notes after them.", "values": {"sites": {"Nb": {"Vzz_1e21_V_per_m2": -4.44, "asymmetry": 0.22, "Vzz_axis": "at 25° to its shortest bond (to P)", "isotope": "93Nb", "quadrupole_coupling_size_MHz": 34.4, "highest_NQR_line_MHz": 5.7}, "Rh": {"Vzz_1e21_V_per_m2": 1.82, "asymmetry": 0.17}, "P": {"Vzz_1e21_V_per_m2": 1.52, "asymmetry": 0.38}}}, "structure": {"cell": {"a": 6.351, "b": 3.744, "c": 7.155}, "sites": [["Nb", "4c", 0.0303, 0.25, 0.1666], ["Rh", "4c", 0.1482, 0.25, 0.5612], ["P", "4c", 0.2653, 0.25, 0.8741]], "relaxed_in": "r²SCAN", "starting_structure": "a calculated one from the Materials Project"}, "ground_state": {"method": "r²SCAN", "program": "dft", "energy_above_hull_meV_per_atom": 0, "magnetic_order": "none"}, "notes_on_the_results": {"notes": ["By Löwdin's projections, Nb's d orbitals hold 4.38 electrons, and dxy + dx²−y² − (dxz + dyz)/2 − dz² is −0.02, with z along the axis of Vzz. These counts move charge from anions to cations, so they compare only between sites with like neighbours, and to about 0.03 electron. A positive imbalance makes Vzz more positive, but uneven p orbitals, which aren't counted, often outweigh it.", "At Rh and P, a coarser mesh of k-points may change the gradient by up to a quarter, or by 0.04 × 10²¹ V/m² where it is small."]}, "run_times": {"this_property": ["r²SCAN single point with electric field gradients, 2 runs (12 atoms): 6 s (540 k-points) and 14 s (1,120 k-points) on 16 vCPUs.", "r²SCAN single point (12 atoms, 540 k-points): 8 s on 16 vCPUs (AMD EPYC).", "Together these used 7.5 vCPU-minutes."]}}